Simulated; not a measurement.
{"material": "amorphous C₈₇B₁₃ at 2.632 g/cm³", "family": "covalent amorphous films", "design": {"base": "C", "second": "B", "second_percent": 13, "third": null, "third_percent": 0, "fourth": null, "fourth_percent": 0, "packing": 79}, "nominal_atomic_percent": {"B": 13.0, "C": 87.0}, "method": "One cell of this glass, which learned potentials quenched from the melt and DFT then relaxed. One cell's values scatter about the glass's. Springs hindered gas molecules from forming while it was hot, and where there is Si they also hinder any O from bonding to C or H. The density is an input. So fast a quench leaves far more dangling bonds than a real film has, and the composition may really crystallise or unmix. VASP then calculated the cells in r²SCAN+rVV10 at one k-point, without spin. A cell counts as relaxed if no force is over 0.15 eV/Å. A learned potential proposes how the ions follow a strain or a field, and directions in which it slides are pinned. That can leave one cell's modulus a fifth too high. The moduli are Voigt's averages, an upper bound. Neighbours are counted within 0.4 Å of the sum of their covalent radii but not across four-membered rings, and their means are over the atoms other than hydrogen. The mean bond length averages each kind of bond's median, and leaves out bonds to hydrogen. The formation energy is from the elements' crystals and molecules, whose runs had their own cutoff and k-meshes, with no correction. The electrons' responses are plain r²SCAN's. The spectrum is of independent electrons on a finer mesh, with the empty bands raised by HSE06's shift. The index is at 633 nm, from ε∞ in a finite field, with that spectrum's dispersion. A defect's absorption can pull a cell's index below √ε∞.", "check_against_measurements": {"summary": "Against measurements on deposited films, at their measured densities, this method's mean error, and its root-mean-square error in a change, were: Young's modulus 15% high and 31% (9 cases, and 4 with no value); index 31% high and 76% (10 cases, and 7 with no value); dielectric constant κ 4% low and 23% (13 cases, and 1 with no value). Over amorphous materials of all sorts, they were 1% high and 2% for 50 bond lengths, and 1% high and 13% for 53 coordination numbers. The index did no better than predicting no change. No formation energy or thermal conductivity was compared.", "properties": {"Young's modulus": {"bar": "missed, with an error in a change of 31%, against a bar of 22% and 143% for predicting no change", "least_change_taken_as_resolved": "37%"}, "dielectric constant κ": {"bar": "missed, with an error in a change of 23%, against a bar of 15% and 40% for predicting no change", "least_change_taken_as_resolved": "27%"}, "mean bond length": {"bar": "missed, with an error in a change of 2.7% among films, against a bar of 2% and 22% for predicting no change", "least_change_taken_as_resolved": "4%"}, "mean coordination number": {"bar": "missed, with an error in a change of 13% (15% among films), against a bar of 10% and 69% for predicting no change", "least_change_taken_as_resolved": "17%"}}, "failed": {"refractive index": "an error in a change of 76%, against a bar of 3.5% and 18% for predicting no change"}}, "atoms_in_the_cell": {"B": 14, "C": 90}, "density_g_per_cm3": 2.632, "youngs_modulus_gpa": 375.728, "mean_coordination": 3.327, "mean_bond_length_angstrom": 1.481, "formation_energy_ev_per_atom": 0.515, "pressure_gpa": 8.662, "bulk_modulus_gpa": 280.835, "shear_modulus_gpa": 147.112, "hse06_gap_between_levels_at_gamma_ev": 0.538, "failures": ["It gave no response to a field. Its gap in r²SCAN is under 0.25 eV, which is too narrow for a finite field."], "structure_from_the_learned_potential": {"cubic_cell_side_angstrom": 9.195, "positions_angstrom": {"B": [[0.608, 8.508, 6.802], [2.885, 8.79, 7.66], [0.346, 2.477, 1.716], [1.76, 4.275, 1.507], [8.571, 8.35, 4.419], [0.777, 0.458, 9.115], [2.306, 6.452, 6.286], [6.884, 1.551, 4.909], [5.172, 3.615, 0.934], [7.661, 6.837, 6.437], [4.895, 4.155, 6.204], [8.991, 5.927, 2.104], [7.188, 4.644, 6.327], [3.952, 3.142, 3.108]], "C": [[1.259, 1.663, 8.175], [8.113, 8.418, 1.118], [4.281, 2.438, 1.639], [3.134, 5.753, 7.539], [6.612, 9.038, 7.375], [2.002, 5.244, 8.273], [4.042, 0.023, 1.54], [3.621, 5.484, 4.339], [6.29, 0.742, 1.867], [7.27, 5.521, 0.564], [2.356, 6.074, 4.706], [3.419, 0.502, 4.262], [6.154, 2.992, 9.156], [1.336, 5.156, 3.994], [1.531, 0.287, 7.568], [1.638, 3.271, 5.719], [0.858, 6.835, 6.781], [3.421, 8.3, 4.43], [8.9, 5.003, 8.057], [4.382, 7.847, 1.566], [4.723, 2.585, 4.374], [9.057, 7.429, 1.527], [8.644, 3.386, 0.765], [0.01, 5.571, 4.501], [2.873, 2.848, 6.307], [4.439, 5.138, 7.281], [3.247, 2.557, 7.635], [2.21, 7.57, 4.378], [1.234, 7.759, 1.435], [4.763, 6.25, 4.602], [1.68, 3.659, 4.339], [5.78, 2.112, 8.159], [7.139, 7.69, 4.192], [4.082, 3.12, 5.569], [6.037, 6.116, 1.043], [0.182, 3.757, 8.747], [5.11, 5.114, 1.258], [2.86, 2.079, 1.05], [3.79, 4.67, 3.12], [4.693, 7.642, 4.537], [1.14, 0.481, 3.89], [0.403, 2.729, 7.688], [1.345, 5.503, 2.406], [3.461, 6.787, 1.84], [2.801, 0.548, 1.193], [6.794, 5.832, 7.277], [4.953, 1.075, 1.709], [5.291, 8.641, 7.545], [8.613, 9.017, 5.902], [6.89, 3.158, 3.06], [6.707, 8.58, 1.521], [4.774, 7.357, 7.469], [5.762, 7.517, 1.388], [5.396, 6.125, 7.437], [1.009, 8.304, 4.164], [8.285, 0.925, 4.994], [4.459, 1.741, 7.744], [4.239, 0.384, 7.644], [1.682, 9.013, 0.936], [7.615, 4.295, 2.78], [4.627, 1.15, 4.424], [2.079, 6.75, 1.957], [5.982, 5.596, 4.532], [2.405, 2.627, 8.839], [6.198, 4.281, 5.24], [8.744, 4.597, 6.563], [3.351, 7.271, 7.495], [7.04, 6.318, 4.031], [8.615, 1.674, 2.568], [7.215, 1.929, 2.092], [8.542, 0.236, 0.261], [8.115, 4.662, 1.453], [5.822, 0.538, 4.652], [8.129, 5.509, 3.588], [7.429, 2.484, 0.574], [0.477, 3.42, 6.504], [2.229, 2.677, 3.446], [7.714, 1.269, 8.96], [6.818, 1.129, 7.957], [2.274, 1.232, 3.917], [9.015, 1.066, 3.777], [1.738, 4.045, 9.101], [0.859, 5.929, 7.977], [8.993, 6.069, 5.888], [7.594, 8.339, 6.698], [7.622, 5.558, 8.465], [1.848, 2.797, 1.995], [5.917, 8.347, 4.493], [6.249, 2.975, 4.431], [4.017, 5.489, 2.037]]}}, "structure_relaxed_by_dft": {"cubic_cell_side_angstrom": 9.195, "positions_angstrom": {"B": [[0.572, 8.504, 6.832], [2.871, 8.786, 7.658], [0.344, 2.488, 1.734], [1.783, 4.261, 1.492], [8.601, 8.332, 4.418], [0.76, 0.483, 9.165], [2.273, 6.706, 6.167], [6.887, 1.561, 4.934], [5.147, 3.601, 0.905], [7.699, 6.862, 6.457], [4.899, 4.173, 6.239], [9.017, 5.909, 2.094], [7.238, 4.686, 6.317], [3.964, 3.108, 3.079]], "C": [[1.225, 1.652, 8.196], [8.09, 8.392, 1.12], [4.284, 2.434, 1.626], [3.218, 5.748, 7.698], [6.615, 9.068, 7.351], [2.019, 5.229, 8.241], [4.043, 0.01, 1.519], [3.622, 5.398, 4.412], [6.275, 0.734, 1.843], [7.251, 5.516, 0.551], [2.355, 6.018, 4.715], [3.433, 0.497, 4.268], [6.154, 3.015, 9.135], [1.324, 5.125, 3.986], [1.493, 0.266, 7.626], [1.625, 3.258, 5.715], [0.849, 6.872, 6.763], [3.436, 8.291, 4.427], [8.922, 5.019, 8.048], [4.375, 7.828, 1.55], [4.729, 2.598, 4.382], [9.045, 7.4, 1.518], [8.645, 3.411, 0.786], [9.19, 5.542, 4.501], [2.861, 2.846, 6.302], [4.47, 5.126, 7.362], [3.25, 2.586, 7.637], [2.215, 7.559, 4.443], [1.235, 7.744, 1.429], [4.759, 6.234, 4.587], [1.68, 3.636, 4.346], [5.786, 2.133, 8.12], [7.156, 7.7, 4.195], [4.057, 3.182, 5.552], [6.012, 6.095, 1.025], [0.188, 3.765, 8.75], [5.085, 5.091, 1.26], [2.858, 2.071, 1.039], [3.828, 4.648, 3.15], [4.701, 7.632, 4.494], [1.143, 0.473, 3.881], [0.344, 2.717, 7.69], [1.34, 5.483, 2.408], [3.456, 6.773, 1.853], [2.798, 0.541, 1.219], [6.821, 5.874, 7.273], [4.956, 1.064, 1.667], [5.276, 8.665, 7.445], [8.635, 9.057, 5.906], [6.918, 3.143, 3.096], [6.69, 8.555, 1.52], [4.782, 7.372, 7.327], [5.75, 7.493, 1.375], [5.42, 6.172, 7.397], [1.01, 8.297, 4.172], [8.296, 0.963, 5.01], [4.469, 1.769, 7.711], [4.218, 0.398, 7.586], [1.674, 9.019, 0.954], [7.583, 4.304, 2.788], [4.637, 1.156, 4.453], [2.076, 6.748, 1.962], [5.967, 5.593, 4.56], [2.387, 2.587, 8.815], [6.215, 4.278, 5.286], [8.765, 4.613, 6.552], [3.332, 7.239, 7.396], [7.033, 6.324, 4.077], [8.599, 1.64, 2.554], [7.193, 1.934, 2.082], [8.523, 0.236, 0.3], [8.106, 4.675, 1.466], [5.831, 0.537, 4.682], [8.087, 5.472, 3.623], [7.415, 2.503, 0.587], [0.479, 3.43, 6.511], [2.286, 2.666, 3.439], [7.702, 1.277, 8.975], [6.81, 1.137, 7.967], [2.288, 1.224, 3.917], [9.005, 1.063, 3.778], [1.734, 4.025, 9.09], [0.888, 5.934, 7.952], [8.998, 6.083, 5.877], [7.638, 8.366, 6.732], [7.631, 5.569, 8.461], [1.853, 2.792, 1.989], [5.925, 8.347, 4.491], [6.263, 2.969, 4.463], [3.995, 5.47, 2.054]]}}, "run_times": ["melt and quenches on learned NEPs in LAMMPS, and an anneal on PET-MAD-S 1.6, 6 runs (97 to 104 atoms): 5,651 to 6,337 s each on 4 vCPUs (AMD EPYC).", "r²SCAN+rVV10 relaxation in VASP, 3 runs (103 to 104 atoms): 399 to 727 s each on 16 vCPUs (AMD EPYC, Intel Xeon).", "r²SCAN response to a field in VASP, with no result: 43 s on 16 vCPUs (AMD EPYC).", "r²SCAN+rVV10 elastic constants in VASP, 3 runs (103 to 104 atoms): 629 to 906 s each on 16 vCPUs (AMD EPYC, Intel Xeon).", "HSE06 levels in VASP, 2 runs (104 atoms): 109 to 189 s each on 16 vCPUs (AMD EPYC).", "r²SCAN optical spectrum in VASP, 2 runs (104 atoms): 221 to 281 s each on 16 vCPUs (AMD EPYC).", "r²SCAN response to a field in VASP (104 atoms): 1,286 s on 16 vCPUs (AMD EPYC).", "r²SCAN+rVV10 force constants in VASP (104 atoms): 713 s on 16 vCPUs (AMD EPYC)."]}